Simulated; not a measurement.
{"material": "amorphous Sn₂₈Zn₂₇In₂₃Mg₂₂ oxide", "family": "amorphous oxide semiconductors", "design": {"base": "Zn", "second": "Sn", "second_percent": 28, "third": "In", "third_percent": 23, "fourth": "Mg", "fourth_percent": 22}, "nominal_atomic_percent": {"In": 9.6, "Mg": 9.19, "O": 58.25, "Sn": 11.69, "Zn": 11.27}, "method": "One cell of this glass, which learned potentials quenched from the melt and DFT then relaxed. One cell's values scatter about the glass's. Springs kept the hot anions from pairing. So fast a quench leaves more disorder than a real glass has, and the composition may really crystallise or unmix. VASP then calculated the cells in r²SCAN+rVV10 at one k-point, without spin. A cell counts as relaxed if no force is over 0.15 eV/Å. A learned potential proposes how the ions follow a strain or a field, and directions in which it slides are pinned. That can leave one cell's modulus a fifth too high. The moduli are Voigt's averages, an upper bound. Neighbours are counted within 1.32 times the cation's usual distance to its three nearest anions, and their means are over the cations. The mean bond length averages each kind of bond's median. The formation energy is from the elements' crystals and molecules, whose runs had their own cutoff and k-meshes, with no correction. The electrons' responses are plain r²SCAN's. ε∞ is from our DFT code, by perturbation theory on a 3×3×3 mesh, with the cells as VASP had relaxed them. The ions' part of κ is VASP's, with Born charges from a finite field at one k-point. The spectrum is VASP's, of independent electrons on a 3×3×3 mesh, with the empty bands raised by HSE06's shift. Tauc's line is fitted where α is 30,000 to 200,000 per cm, and no gap is given where it ends well below the cells' lowest transitions. The index is at 633 nm, from our DFT code's ε∞, with that spectrum's dispersion.", "check_against_measurements": {"summary": "Against measurements on dense films and bulk glasses of oxides and oxynitrides, this method's mean error, and its root-mean-square error in a change, were: density 1% low and 5% (45 cases); Young's modulus 18% low and 21% (29 cases); index 1% high and 3% (34 cases); dielectric constant κ 3% low and 37% (76 cases); Tauc gap 13% low and 23% (31 cases, and 1 with no value). Over amorphous materials of all sorts, they were 1% high and 2% for 50 bond lengths, and 1% high and 13% for 53 coordination numbers. No formation energy or thermal conductivity was compared. Those cases had ε∞ from VASP's finite field at one k-point, so the index and κ with our DFT code's ε∞ haven't been compared with measurements.", "properties": {"density": {"bar": "met", "least_change_taken_as_resolved": "12%"}, "Young's modulus": {"bar": "missed, with an error in a change of 21% (23% among films), against a bar of 11% and 64% for predicting no change", "least_change_taken_as_resolved": "26%"}, "refractive index": {"bar": "missed, with an error in a change of 4.1% among films, against a bar of 3.5% and 19% for predicting no change", "least_change_taken_as_resolved": "7%"}, "dielectric constant κ": {"bar": "missed, with an error in a change of 37% (45% among films), against a bar of 15% and 90% for predicting no change", "least_change_taken_as_resolved": "57%"}, "mean bond length": {"bar": "missed, with an error in a change of 2.7% among films, against a bar of 2% and 22% for predicting no change", "least_change_taken_as_resolved": "4%"}, "mean coordination number": {"bar": "missed, with an error in a change of 13% (15% among films), against a bar of 10% and 69% for predicting no change", "least_change_taken_as_resolved": "17%"}}}, "atoms_in_the_cell": {"In": 10, "Mg": 10, "O": 61, "Sn": 12, "Zn": 12}, "density_g_per_cm3": 5.902, "youngs_modulus_gpa": 117.722, "mean_coordination": 5.205, "mean_bond_length_angstrom": 2.079, "formation_energy_ev_per_atom": -1.944, "static_dielectric_constant": 13.945, "refractive_index": 2.08, "bulk_modulus_gpa": 117.212, "shear_modulus_gpa": 44.17, "electronic_dielectric_constant": 4.112, "hse06_gap_between_levels_at_gamma_ev": 2.45, "failures": [], "structure_from_the_learned_potential": {"cubic_cell_side_angstrom": 10.901, "positions_angstrom": {"In": [[2.377, 9.217, 1.966], [6.777, 1.525, 3.77], [2.234, 7.048, 10.099], [7.009, 3.406, 6.705], [5.171, 5.354, 9.346], [10.045, 8.761, 0.588], [3.274, 4.723, 1.017], [10.727, 9.396, 8.321], [9.64, 6.151, 5.7], [6.005, 10.537, 0.964]], "Mg": [[0.895, 2.955, 2.484], [5.215, 0.839, 8.995], [3.304, 0.884, 3.776], [7.401, 7.04, 7.375], [0.437, 3.738, 10.554], [1.569, 3.775, 5.154], [4.334, 1.448, 6.336], [6.47, 3.978, 1.194], [10.324, 3.787, 7.691], [7.357, 9.081, 9.484]], "O": [[8.129, 7.305, 9.223], [6.215, 4.938, 4.97], [3.751, 5.346, 2.953], [2.886, 5.497, 5.579], [9.593, 10.397, 4.8], [4.169, 6.383, 0.019], [10.617, 7.432, 7.317], [4.376, 0.479, 10.807], [1.093, 7.41, 2.385], [4.991, 4.086, 7.503], [2.343, 2.583, 3.692], [2.974, 8.795, 0.086], [0.041, 2.277, 6.385], [5.443, 6.641, 7.778], [6.866, 5.034, 10.38], [9.458, 6.764, 0.795], [3.92, 3.736, 10.043], [9.368, 9.141, 2.547], [1.217, 10.901, 9.242], [7.985, 7.43, 5.394], [8.629, 2.611, 8.193], [8.069, 2.149, 5.335], [8.928, 10.857, 7.611], [6.643, 8.957, 7.584], [10.253, 3.884, 1.435], [4.534, 10.549, 2.64], [7.573, 0.583, 2.035], [9.21, 5.885, 3.617], [1.379, 5.415, 0.453], [1.76, 2.475, 0.733], [8.302, 5.095, 7.041], [2.626, 2.673, 6.408], [1.524, 7.74, 5.194], [1.66, 10.417, 3.625], [6.554, 5.898, 1.91], [7.531, 3.226, 2.691], [6.661, 10.415, 4.816], [3.731, 10.545, 5.388], [6.079, 1.45, 7.274], [3.735, 8.008, 3.013], [7.644, 2.577, 10.83], [3.437, 1.534, 8.358], [2.646, 8.008, 7.96], [6.457, 8.14, 3.299], [9.266, 9.908, 9.909], [4.622, 7.861, 5.586], [0.365, 5.005, 6.34], [10.087, 4.728, 9.403], [6.848, 0.094, 9.816], [0.981, 4.93, 3.469], [10.318, 1.611, 2.84], [0.598, 10.228, 1.212], [2.414, 5.491, 8.459], [10.014, 1.672, 10.762], [4.329, 10.113, 8.368], [4.928, 2.052, 4.511], [1.116, 2.954, 8.74], [6.404, 8.543, 0.345], [0.77, 10.543, 6.687], [0.337, 7.958, 9.869], [4.688, 3.234, 1.64]], "Sn": [[10.625, 10.573, 3.078], [3.072, 3.575, 8.22], [9.519, 1.012, 6.035], [1.499, 1.284, 7.623], [4.626, 8.458, 7.475], [10.651, 5.798, 2.075], [8.554, 1.04, 9.499], [8.864, 2.288, 1.545], [1.621, 6.58, 6.899], [5.003, 9.284, 4.207], [2.387, 6.535, 3.775], [7.173, 6.236, 3.78]], "Zn": [[3.655, 2.084, 0.462], [1.973, 9.614, 5.455], [4.788, 5.64, 6.065], [3.045, 10.229, 9.761], [0.86, 0.879, 0.046], [9.904, 6.591, 9.25], [5.191, 7.391, 1.513], [8.103, 9.101, 4.125], [8.318, 4.067, 9.63], [6.889, 10.664, 6.786], [7.55, 6.75, 0.237], [4.161, 3.542, 3.574]]}}, "structure_relaxed_by_dft": {"cubic_cell_side_angstrom": 10.879, "positions_angstrom": {"In": [[2.373, 9.209, 1.954], [6.755, 1.516, 3.752], [2.234, 7.038, 10.08], [6.983, 3.404, 6.675], [5.156, 5.342, 9.329], [10.027, 8.741, 0.582], [3.257, 4.707, 1.023], [10.693, 9.379, 8.295], [9.63, 6.148, 5.681], [5.997, 10.509, 0.962]], "Mg": [[0.893, 2.945, 2.487], [5.205, 0.845, 8.985], [3.301, 0.893, 3.773], [7.397, 7.019, 7.361], [0.436, 3.723, 10.532], [1.562, 3.767, 5.147], [4.329, 1.439, 6.331], [6.452, 3.959, 1.187], [10.297, 3.782, 7.668], [7.341, 9.06, 9.464]], "O": [[8.118, 7.291, 9.203], [6.187, 4.905, 4.95], [3.754, 5.35, 2.947], [2.876, 5.489, 5.573], [9.577, 10.374, 4.79], [4.155, 6.364, 0.027], [10.588, 7.426, 7.295], [4.366, 0.467, 10.787], [1.086, 7.405, 2.371], [4.98, 4.073, 7.489], [2.34, 2.584, 3.693], [2.972, 8.78, 0.082], [0.044, 2.283, 6.362], [5.433, 6.627, 7.767], [6.845, 5.017, 10.363], [9.434, 6.744, 0.784], [3.912, 3.72, 10.034], [9.351, 9.104, 2.542], [1.198, 0.002, 9.214], [7.961, 7.409, 5.38], [8.617, 2.607, 8.17], [8.049, 2.151, 5.311], [8.916, 10.844, 7.591], [6.645, 8.932, 7.563], [10.234, 3.869, 1.434], [4.535, 10.541, 2.635], [7.577, 0.573, 2.026], [9.195, 5.863, 3.604], [1.365, 5.407, 0.454], [1.759, 2.48, 0.737], [8.286, 5.082, 7.016], [2.625, 2.667, 6.394], [1.502, 7.723, 5.181], [1.663, 10.404, 3.618], [6.541, 5.87, 1.904], [7.514, 3.224, 2.689], [6.653, 10.395, 4.802], [3.728, 10.525, 5.382], [6.071, 1.456, 7.269], [3.718, 8.004, 3.014], [7.614, 2.566, 10.807], [3.429, 1.525, 8.352], [2.645, 7.998, 7.94], [6.437, 8.114, 3.284], [9.238, 9.89, 9.892], [4.61, 7.843, 5.57], [0.365, 4.995, 6.334], [10.067, 4.713, 9.384], [6.827, 0.088, 9.795], [0.984, 4.926, 3.464], [10.298, 1.602, 2.843], [0.595, 10.214, 1.204], [2.406, 5.482, 8.452], [9.995, 1.672, 10.738], [4.328, 10.1, 8.342], [4.921, 2.047, 4.522], [1.106, 2.948, 8.721], [6.387, 8.518, 0.343], [0.767, 10.521, 6.666], [0.345, 7.953, 9.849], [4.681, 3.222, 1.656]], "Sn": [[10.604, 10.543, 3.071], [3.063, 3.565, 8.212], [9.499, 1.021, 6.01], [1.499, 1.281, 7.599], [4.627, 8.443, 7.456], [10.633, 5.786, 2.062], [8.531, 1.041, 9.48], [8.848, 2.284, 1.544], [1.615, 6.571, 6.89], [4.999, 9.266, 4.194], [2.382, 6.529, 3.77], [7.16, 6.209, 3.769]], "Zn": [[3.66, 2.073, 0.47], [1.973, 9.588, 5.447], [4.774, 5.633, 6.052], [3.03, 10.214, 9.731], [0.868, 0.883, 0.04], [9.894, 6.575, 9.254], [5.172, 7.366, 1.522], [8.09, 9.077, 4.12], [8.289, 4.063, 9.594], [6.884, 10.645, 6.774], [7.526, 6.734, 0.244], [4.172, 3.553, 3.589]]}}, "run_times": ["r²SCAN response to a field in our DFT code, 4 runs (101 to 105 atoms): 28 to 34 s each on one H100."]}